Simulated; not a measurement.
{"property": "capture of carriers at a defect's level", "host": "silicon", "formula": "Si", "space_group": "Fd-3m", "defect": "C on a site of Si next to Sb on a site of Si", "symbol": "C_Si–Sb_Si", "level": "(+1/0)", "series": ["Capture at the levels of C_Si–Sb_Si in silicon", "Capture at the (+1/0) level of C_Si in silicon, alone and with a neighbouring defect", "Capture at the (+1/0) level of Sb_Si in silicon, alone and with a neighbouring defect"], "method": "Every value is calculated by DFT, and not measured, in our plane-wave PAW DFT code. Each is under its method's name: the screened hybrid HSE06; DD-r²SCAN, which is r²SCAN with a share of 1/ε∞ = 0.089 of unscreened exact exchange; the middle-range hybrid HISS; or plain r²SCAN, whose gap is too narrow. The cell has 216 sites, on r²SCAN's lattice, with a shifted 2×2×2 k-mesh and smooth cutoffs centred on 390 eV (HSE06, DD-r²SCAN, HISS and r²SCAN). Each charge's start came from a search of many sites, shapes and spins in r²SCAN and HSE06, on an earlier build. HSE06 relaxed those starts. To find two states that a downhill path joins, one charge's structure is then given the other charge and relaxed. Each method relaxed both states at those spins, and followed each along the line through the minima, with closed shells kept unpolarised. Lower electronic states were searched for at both minima's structures, and not at the other points. The points take a looser SCF tolerance than the default, which moved a test's energy by under 0.2 meV. Where the carrier leaves its orbital on the defect, the difference of the two curves is extended as a straight line. Levels have Kumagai and Oba's correction (Phys. Rev. B 89, 195205), and count from that method's own band edges. Cross-sections follow Alkauskas, Yan and Van de Walle (Phys. Rev. B 90, 075202), on each method's anharmonic curves. All take HSE06's electron–phonon coupling with the bands within 26 meV of the edge, uncorrected for the cell's charge, and a point charge's Sommerfeld factor at HSE06's harmonic mean mass. That analysis is by our own code. There is no spin–orbit coupling, dispersion term, vibrational entropy or narrowing of the gap by vibrations.", "lab_check": {"result": "This kind missed most of the marks that were set before it was compared with measurements. Only its levels passed. The figures are HSE06's, mostly for Si, Ge and GaN, and no gate oxide or silicon nitride was checked.", "levels": "Passed in HSE06 and DD-r²SCAN, and missed in the other two. 55 of 57 were found, and missed by 0.13 eV on average (10% of the gap), and by up to 0.67. DD-r²SCAN's missed by 0.13, HISS's by 0.18 and r²SCAN's by 0.28. Differences within a host missed by 0.14 eV, which is 90% of their mean size, though those over 0.2 eV had the right sign in 93% of pairs. The only three in oxides (Ga₂O₃ and ZnO) were all about 0.4 eV too shallow (34 to 71% of their depth). HSE06's gaps of GaN and AlN are 8% too narrow, and the other hybrids' 5 to 16% too wide. Oxides' gaps may be further off.", "relaxation_energies": "Missed. 20 were too large by 0.17 eV on average (53% of the measured mean), as an offset and not a factor, and the other hybrids' were larger still. In GaN about 0.07 eV of that comes from how the measured ones are defined. Changes within a host were good to 28%, and those over 0.1 eV had the right sign in 96% of pairs. Ten phonon energies were 37% too low, largely as they leave out the ions beyond the cell.", "light": "Missed. All 16 energies were too low, by 0.45 eV on average (17%; DD-r²SCAN's missed by 12% and HISS's by 11%) and by up to 1.3 in ZnO, though changes over 0.2 eV within a host all had the right sign. Ten widths in GaN were within 11% on average, but their order was unreliable.", "cross_sections": "Missed badly. 30 of 44 got a value. The 16 that release under three times their relaxation energy were off by a median factor of 10, and by up to 10⁵. The other 14 were off by a median factor of about 6,000, and by up to 10¹⁰ or more, nearly all too low, as were all 7 at attractive centres.", "barriers": "Missed. The cross-sections' own had a value for only 11, which missed by 0.02 eV on average, or as much as their size. Of the 16 classical barriers on the curves, 8 were under 0.1 eV, and the rest were 0.12 to 2.3 eV. So a high barrier or a small cross-section here doesn't show that the real capture is slow."}, "known_error": "A random sample, of 69 levels of 25 defects, was repeated in HSE06 in a cell about twice as large, at one k-point. In gaps over 2 eV the levels moved by 0.3% of the gap on average, the relaxation energies by 1.5% of their mean and the barriers by 5% of theirs. In narrower gaps those were 1.3%, 7% and 27%, the last mostly in a few cases. Cross-sections typically moved under twofold, but at worst by over 10⁵ (in Ge). By the later, fuller set of those repeats, about one in nine distances between the minima, and one in seven Huang–Rhys factors, moved by 10% or more. Searching 26 crossings in all coordinates changed their barriers by about 20% of their mean, and lowered 5 by over 0.1 eV. In a small cell, VASP's HSE06 repeated 172 sums of the two relaxation energies to 0.3% of their mean in the wider gaps, and to 0.5% in the narrower. In one more it ended in another electronic state, and was 55% higher. A barrier that rests on an extended curve is rough. Searching 61 defects again, with three times the random moves, found a lower state at 7 of their 183 stable charges (4%).", "definitions": "Q is the mass-weighted distance along the straight line from the higher charge's minimum (x = 0) to the lower's (x = 1). A charge's relaxation energy is its energy at the other's structure above its own minimum. Its phonon energy is from the cell's curvature along Q about that minimum, and its Huang–Rhys factor counts the phonons in its relaxation. A barrier on the curves is the least classical energy at which the two states meet, with the carrier at its band's edge. Tunnelling or a crossing off the line can make a real activation energy far lower, and a repulsive centre's field adds to it. Marcus's is (released − λ)²/4λ, for the mean relaxation energy λ, where the two are within twofold. A capture is inverted if it releases more than the final charge's relaxation energy. Light's energies are vertical ones, between the level and that band's edge. They're given where they lie in the gap and both charges keep the carrier on the defect, and don't show that it glows. A width is at half height, for a Gaussian. It takes one vibration along the line for all those in the cell, and so is narrower than they would give wherever soft and stiff ones both take part. A cross-section is for direct capture by many phonons alone, into one final structure, and is the coefficient over √(3kT/m), with the density-of-states mass. It leaves out capture through excited or hydrogen-like states, other vibrations, Auger capture and light, so a real one can be far larger. The carrier is taken to be in its band, though many oxides trap holes by themselves. A host's atom between the sites, with an empty site beside it, has sometimes just swung aside by about 1 Å, with its bonds whole. A small v is a vacancy.", "notes_with_values_in_HSE06_unless_they_name_another_method": ["Some of these results are doubtful; see the notes after them."], "band_gap_eV": {"HSE06": 1.14, "DD-r²SCAN": 1.15, "HISS": 1.42, "r²SCAN": 0.77}, "level_above_valence_band_eV": {"HSE06": 1.02, "DD-r²SCAN": 0.9, "HISS": 1.22, "r²SCAN": 0.67}, "distance_between_the_minima_u½Å": {"HSE06": 2.04, "DD-r²SCAN": 2.19, "HISS": 2.53, "r²SCAN": 1.96}, "longest_move_of_an_atom_Å": {"HSE06": 0.32, "DD-r²SCAN": 0.34, "HISS": 0.4, "r²SCAN": 0.31}, "states": [{"charge": 1, "net_spin_μB": 0, "structure_in_HSE06": "One C lies on a 4-fold site of Si, with 3 Si at 2.00 Å and 1 Sb at 2.26 Å. One Sb lies on a 4-fold site of Si, with 1 C at 2.26 Å and 3 Si at 2.60 Å. Those two atoms are 2.26 Å apart.", "relaxation_energy_eV": {"HSE06": 0.48, "DD-r²SCAN": 0.5, "HISS": 0.72, "r²SCAN": 0.4}, "phonon_energy_meV": {"HSE06": 38, "DD-r²SCAN": 37, "HISS": 41, "r²SCAN": 36}, "Huang_Rhys_factor": {"HSE06": 13.0, "DD-r²SCAN": 14.0, "HISS": 18.0, "r²SCAN": 11.0}}, {"charge": 0, "net_spin_μB": 1, "structure_in_HSE06": "One C lies 0.49 Å from a 4-fold site of Si, with 3 Si at 1.93 Å. One Sb lies on a 4-fold site of Si, with 3 Si at 2.57 Å and 1 C at 2.63 Å. Those two atoms are 2.63 Å apart.", "relaxation_is_a_rough_one_from_an_extended_curve_in": "HSE06, DD-r²SCAN, HISS and r²SCAN", "relaxation_energy_eV": {"HSE06": 0.24, "DD-r²SCAN": 0.22, "r²SCAN": 0.19}, "phonon_energy_meV": {"HSE06": 20, "DD-r²SCAN": 21, "HISS": 22, "r²SCAN": 19}, "Huang_Rhys_factor": {"HSE06": 12.0, "DD-r²SCAN": 11.0, "HISS": 18.0, "r²SCAN": 9.9}}], "electron_capture": {"reaction": "C_Si–Sb_Si(+1) + e⁻ → C_Si–Sb_Si(0)", "centre": "attractive", "energy_released_eV": {"HSE06": 0.12, "DD-r²SCAN": 0.25, "HISS": 0.2, "r²SCAN": 0.1}, "barrier_rests_on_an_extended_curve_in": "HSE06, DD-r²SCAN, HISS and r²SCAN", "barrier_on_the_curves_eV": {"HSE06": 0.02, "DD-r²SCAN": 0.0, "HISS": 0.04, "r²SCAN": 0.01}, "Marcus's_barrier_eV": {"HISS": 0.06}, "absorbed_light_that_frees_the_carrier_eV": {"HSE06": 0.6, "DD-r²SCAN": 0.75, "HISS": 0.92, "r²SCAN": 0.5}, "doubts_on_the_cross_section": "A value over 1.3e-13 cm² passes what s-wave scattering allows at 300 K, so it only shows that the capture is very fast.", "direct_multiphonon_cross_section_at_300_K_cm²": {"HSE06": 4.4e-13, "DD-r²SCAN": 1.7e-12, "HISS": 2.9e-13, "r²SCAN": 5.2e-13}, "its_range_among_the_hybrids_in_decades": 0.8, "in_HSE06": {"coupling_eV_per_u½Å": 0.071, "coupling_taken_at": "C_Si–Sb_Si(0)", "Sommerfeld_factor_at_300_K": 7.4, "coefficient_at_300_K_cm³_per_s": 9.2e-06, "cross_section_cm²": {"150 K": 8.1e-13, "450 K": 3e-13}, "its_activation_energy_near_300_K_eV": -0.02}}, "hole_capture": {"reaction": "C_Si–Sb_Si(0) + h⁺ → C_Si–Sb_Si(+1)", "centre": "neutral", "energy_released_eV": {"HSE06": 1.02, "DD-r²SCAN": 0.9, "HISS": 1.22, "r²SCAN": 0.67}, "barrier_rests_on_an_extended_curve_in": "HSE06", "barrier_on_the_curves_eV": {"HSE06": 0.1, "DD-r²SCAN": 0.08, "HISS": 0.11, "r²SCAN": 0.04}, "Marcus's_barrier_eV": {"HISS": 0.2}, "emitted_light_eV": {"HSE06": 0.54, "DD-r²SCAN": 0.4, "HISS": 0.51, "r²SCAN": 0.27}, "its_width_at_0_K_eV": {"HSE06": 0.29, "DD-r²SCAN": 0.27, "HISS": 0.32}, "direct_multiphonon_cross_section_at_300_K_cm²": {"HSE06": 8.3e-17, "DD-r²SCAN": 2e-16, "HISS": 8.8e-17, "r²SCAN": 4.2e-16}, "its_range_among_the_hybrids_in_decades": 0.4, "in_HSE06": {"coupling_eV_per_u½Å": 0.019, "coupling_taken_at": "C_Si–Sb_Si(0)", "Sommerfeld_factor_at_300_K": 1.0, "coefficient_at_300_K_cm³_per_s": 1.3e-09, "cross_section_cm²": {"150 K": 1.4e-17, "450 K": 1.7e-16}, "its_activation_energy_near_300_K_eV": 0.06}}, "agreement_between_methods": {"the_level_lies": {"in the gap's upper half": "HSE06, DD-r²SCAN, HISS and r²SCAN"}, "the_lower_barrier_on_the_curves_is": {"the electron's": "HSE06, DD-r²SCAN and HISS", "neither, within 0.05 eV or both too high": "r²SCAN"}, "the_electron's_capture_is": {"not inverted": "HSE06, HISS and r²SCAN", "inverted": "DD-r²SCAN"}, "the_hole's_capture_is": {"inverted": "HSE06, DD-r²SCAN, HISS and r²SCAN"}, "range_of_λ_among_the_hybrids_as_percent_of_its_mean": 46}, "atoms_in_HSE06": {"orbital_that_takes_the_carrier": "By Löwdin's projections at x = 0.5 and one k-point, which can make like atoms differ, it has 24% on C1 (mostly p) and 21% on Sb1 (mostly p), and 9% on the half of the atoms that is furthest from the defect.", "bonds_and_near_distances_that_change_most_Å_from_+1_to_0": ["C1–Sb1 2.259 → 2.633", "Si2–C1 2.002 → 1.927", "Si3–C1 2.002 → 1.927", "Si1–C1 2.002 → 1.927", "Si4–Si7 2.366 → 2.338", "Si6–Si8 2.366 → 2.338"], "columns": "atom | place at x = 0, in Å from the defect's middle | move to x = 1, in Å | moments at x = 0 and 1, in μB", "nearest_atoms": ["C1 | 0.65 -0.65 0.65 | 0.18 -0.18 0.18 | 0.00 0.30", "Sb1 | -0.65 0.65 -0.65 | -0.03 0.03 -0.03 | 0.00 0.16", "Si1 | 1.76 -1.76 -0.59 | 0.04 -0.04 0.07 | 0.00 0.03", "Si2 | 1.76 0.59 1.76 | 0.04 -0.07 0.04 | 0.00 0.03", "Si3 | -0.59 -1.76 1.76 | 0.06 -0.04 0.04 | 0.00 0.03", "Si4 | 0.68 2.23 -2.23 | -0.07 0.02 -0.02 | 0.00 0.04", "Si5 | -2.23 2.23 0.68 | -0.02 0.02 -0.07 | 0.00 0.04", "Si6 | -2.23 -0.68 -2.23 | -0.02 0.07 -0.02 | 0.00 0.04", "Si7 | -0.82 3.53 -3.53 | -0.01 0.03 -0.03 | 0.00 0.02", "Si8 | -3.53 0.82 -3.53 | -0.03 0.01 -0.03 | 0.00 0.02"]}, "curves_in_HSE06": {"columns": "x | Q in u½Å | the cell's energy in eV above its own minimum, of C_Si–Sb_Si(+1) | of C_Si–Sb_Si(0). Brackets mark a point that the curve leaves out, as one charge's electrons are changing their state there or before it, and a dash one that wasn't obtained.", "points": ["-1.36 | -2.77 | 2.672 | (2.861)", "-1.09 | -2.22 | 1.461 | (1.648)", "-0.79 | -1.62 | 0.655 | (0.838)", "-0.48 | -0.99 | 0.207 | (0.382)", "0.00 | 0.00 | 0.000 | (0.127)", "0.25 | 0.51 | 0.040 | (0.087)", "0.50 | 1.02 | 0.145 | 0.044", "0.75 | 1.53 | 0.295 | 0.012", "1.00 | 2.04 | 0.479 | 0.000", "1.87 | 3.83 | (1.259) | 0.171", "2.62 | 5.35 | (1.970) | 0.609", "3.43 | 7.01 | (2.837) | 1.413", "4.25 | 8.68 | – | 2.617"]}, "host_crystal": {"primitive_cell_Å": ["0.0000 2.7221 -2.7221", "-2.7221 -2.7221 0.0000", "0.0000 2.7221 2.7221"], "supercell_matrix": [[-3, -6, -3], [-3, 0, 3], [-3, 0, -3]], "nearest_image_Å": 16.3, "means_over_directions_in_HSE06": {"optical_permittivity": 11.22, "static_permittivity": 11.2}, "masses_of_one_band_and_valley_in_HSE06": {"electron": {"density_of_states": 0.32, "harmonic_mean": 0.26}, "hole": {"density_of_states": 0.57, "harmonic_mean": 0.22}}}, "notes_on_the_results": {"notes_with_values_in_HSE06_unless_they_name_another_method": ["In the search for starts this pair at +1 lay above its separated parts at every Fermi level, so there it isn't bound, and would last only while they can't move.", "In HISS the curves leave out one or more points at or between the minima, from where the energy or slope breaks from their trend, so barriers beyond that are less sure."]}, "run_times": ["HSE06 relaxation and search for lower electronic states in our DFT code, 3 runs (216 atoms): 32 to 45 s each on one H100.", "HSE06 in our DFT code: both charges' relaxations, the points of both curves, and the searches for lower electronic states (216 atoms): 411 s on one H100.", "HSE06 relaxation of the perfect supercell, and band edges in the primitive cell, in our DFT code (216 atoms): 16 s on one H200.", "HSE06 electron–phonon couplings with the band edges in our DFT code (216 atoms): 242 s on one H100.", "DD-r²SCAN in our DFT code: both charges' relaxations, the points of both curves, and the searches for lower electronic states (216 atoms): 541 s on one H100.", "DD-r²SCAN relaxation of the perfect supercell, and band edges in the primitive cell, in our DFT code (216 atoms): 20 s on one H200.", "HISS in our DFT code: both charges' relaxations, the points of both curves, and the searches for lower electronic states (216 atoms): 487 s on one H100.", "HISS relaxation of the perfect supercell, and band edges in the primitive cell, in our DFT code (216 atoms): 29 s on one H200.", "r²SCAN in our DFT code: both charges' relaxations, the points of both curves, and the searches for lower electronic states (216 atoms): 3,102 s on 32 vCPUs (AMD EPYC 9755).", "r²SCAN relaxation of the perfect supercell, and band edges in the primitive cell, in our DFT code (216 atoms): 44 s on 32 vCPUs (AMD EPYC)."]}